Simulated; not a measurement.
{"fragment": "Hf(HCl)Cp2(NH)Cl", "formula": "HfC10H12NCl2", "abbreviations": {"Cp": "cyclopentadienyl, C5H5"}, "face": "HfN(100)", "about": "Part of a network of reactions for the thermal atomic layer deposition of HfN on itself. The slab was cut from the crystal at rev-vdW-DF2's lattice (a = 4.529 Å), and is 6.9 Å thick, with its lowest 50% of atoms held and Hf and N outermost. In rev-vdW-DF2 it had the lowest surface energy of 6 endings with the film's own formula, of 6 low-index faces that aren't polar, each in its smallest cell. In rev-vdW-DF2's tests of this slab with Cl, CO and an adatom, a finer k-mesh than the energies' moved an energy of adsorption by up to 0.02 eV (1.1%), a wider cell (where the site was the same) by 0.01 eV (0.6%), and more held layers by 0.07 eV (3.0%), where the percentages are of those energies' mean size. Its low work function can bring the program's warning of density in the vacuum, but 7.5 Å more vacuum moved the energies of NH₃, NH₂ and Br by at most 0.001 eV (0.1% of their binding). Vibrations are taken on a rigid slab, so by the reduced mass the stretch of a bond to one of its N, other than H's, can be a quarter or more too low.", "method": "Plane-wave PAW DFT. rev-vdW-DF2 made the structures and vibrations, from starts that learned potentials proposed, and r²SCAN+rVV10, optB88-vdW and RPBE are single points on those structures. optB88-vdW is close kin to rev-vdW-DF2, so their agreement shows little, and RPBE has no dispersion, so it binds large fragments too weakly. A star marks what is adsorbed. Each fragment is alone in its cell on a clean face, where a film that grows is crowded and rough. Energies are electronic, with no zero-point energy unless they say so. The slab is Hf60N60, with its lowest 60 atoms held, in a cell of 1.54 nm² by 27.5 Å, with a dipole correction. Its k-mesh is 2×2 shifted for structures and 3×3 shifted for energies, which are extrapolated from a Gaussian smearing of 0.2 eV. Each energy had a search for lower electronic states. rev-vdW-DF2's also tested for a magnet, and the other methods have spin only where it found one. Free molecules and solids were relaxed in rev-vdW-DF2 too, in cells and meshes of their own, and each method has one cutoff for them and the slab. Atoms count as bonded within 1.22 times the sum of their covalent radii plus 0.1 Å, and hollows of different stacking aren't told apart. Wavenumbers are with the slab held still, so by the reduced mass the stretch of a bond to one of its atoms is too low, by up to about half where that atom is much the lighter.", "search": "The learned potential PET-MAD relaxed 112 starts, which were made by docking it at random sites. It then tried 96 changes to the lowest. Another learned potential relaxed 144 more starts. DFT relaxed 4 of the proposed structures. Its state came from none of those searches' starts, but from a second search or a saddle's descent.", "known_errors": ["Against 9 binding energies of H, O and small molecules on Ru, Rh and Ir, derived from measurements, the mean absolute error was 0.33 eV (29% of the mean size) in rev-vdW-DF2, 0.49 (43%) in r²SCAN+rVV10, 0.33 (29%) in optB88-vdW and 0.29 (25%) in RPBE. In rev-vdW-DF2, all of them were too strong. RPBE's error is mostly that of NH₃ and two alkanes, which it binds too weakly or not at all. In rev-vdW-DF2, 7 differences between them of over 0.2 eV (0.61 on average) were 25% off, and 100% had the right sign. So rev-vdW-DF2 missed our pass mark (0.2 eV and 25%, with differences under 50% off and 85% right in sign). Trends between faces are barely tested. No measured case had a halogen, a precursor or a large ligand, or was on Mo or a compound.", "In all 26 whole reactions that were checked against tabulated enthalpies (of metal halides, carbonyls and RuO₄), all four methods put the way from the gaseous precursor to the film too far uphill, by a mean 1.6 to 1.9 eV a molecule (47% to 57% of the mean size). Their spread doesn't show this error, and how it's shared among the steps is unknown.", "A random 75 early fragments were searched again, about three times as hard and from another seed. In rev-vdW-DF2 that found a state over 0.1 eV lower (3% of a mean formation energy) in 6 of them, by at most 0.8 eV. The larger ones among them had had about 50 to 65 starts on PET-MAD, where later ones have 112."], "first_starts_that_became_something_else_on_PET-MAD": {"Hf(NH2)Cp2Cl* + Cl*": 29, "HfCp2(NH)Cl* + HCl*": 28, "HfCp2(NH)Cl* + Cl* + H*": 20, "Hf(HCl)Cp2(NH)* + Cl*": 12, "others": 19}, "formation_energy_eV": {"reaction": "Hf(solid) + 10 CH4(g) + 2 HCl(g) + NH3(g) → Hf(HCl)Cp2(NH)Cl* + 16.5 H2(g)", "rev-vdW-DF2": 4.58, "r²SCAN+rVV10": 4.89, "optB88-vdW": 3.95, "RPBE": 9.3, "range": "5.35 eV, 94% of their mean size (0.94 eV without RPBE)", "signs": "agree"}, "in_rev-vdW-DF2": {"bonded": "Hf to 4 Hf and 1 N; C to 1 Hf (×5); Cl to 1 Hf; N to 1 Hf", "bonds_to_the_slab_Å": {"Hf1–N(s)": [2.19], "Hf1–Hf(s)": [3.03, 3.14, 3.16, 3.43], "C6–Hf(s)": [2.43], "C8–Hf(s)": [2.81], "C12–Hf(s)": [2.82], "C14–Hf(s)": [2.37], "C16–Hf(s)": [2.75], "Cl24–Hf(s)": [2.66], "N25–Hf(s)": [2.08]}, "own_bonds_Å": {"C2–C4": 1.41, "Hf1–C6": 2.72, "C4–C6": 1.48, "Hf1–H7": 2.2, "C6–H7": 1.15, "C6–C8": 1.48, "C2–C10": 1.42, "C8–C10": 1.41, "Hf1–C14": 2.5, "C12–C14": 1.49, "Hf1–H15": 2.09, "C14–H15": 1.18, "C14–C16": 1.49, "C16–C18": 1.42, "C12–C20": 1.42, "C18–C20": 1.41, "Hf1–Cl22": 2.9, "Cl22–H23": 1.31, "Hf1–Cl24": 2.62, "Hf1–N25": 2.02}, "bader_charge_e": -2.05, "bader_charges_e": {"Hf1": 1.86, "C2": -0.12, "C4": -0.16, "C6": -0.37, "C8": -0.18, "C10": -0.11, "C12": -0.19, "C14": -0.43, "C16": -0.21, "C18": -0.12, "C20": -0.13, "Cl22": -0.34, "Cl24": -0.73, "N25": -1.44}, "work_function_eV": {"clean": 2.87, "with_it": 2.95}, "d_band_centre_of_the_bonded_atoms_when_clean_eV": 1.44, "largest_move_of_a_slab_atom_Å": 0.28, "wavenumbers_cm-1": "53 61 73 82 86 98 103 110 131 138 144 160 172 174 182 193 202 209 218 221 283 298 303 340 449 499 565 571 580 589 606 610 635 654 684 697 714 741 782 790 793 800 825 835 876 893 907 910 1011 1030 1033 1038 1048 1061 1086 1108 1150 1162 1224 1243 1344 1356 1373 1375 1377 1400 2137 2422 2542 3075 3076 3082 3088 3092 3101 3105 3110 3412", "poses_and_their_eV_above_it_on_the_structures_mesh": [["Hf to 4 Hf and 1 N; C to 1 Hf (×5); Cl to 1 Hf; N to 1 Hf", 0.0], ["C to 1 Hf; N to 1 Hf", 1.77], ["C to 1 Hf (×2); H to 1 Hf; N to 1 Hf", 1.78], ["C to 1 Hf (×2); H to 1 Hf; N to 1 Hf", 1.8]], "structure_Å": "Hf1 0.00 0.00 2.20; C2 -1.61 -4.73 2.61; H3 -1.42 -5.79 2.78; C4 -0.63 -3.73 2.48; H5 0.44 -3.86 2.65; C6 -1.27 -2.40 2.40; H7 -0.95 -1.69 3.24; C8 -2.72 -2.72 2.43; H9 -3.50 -1.99 2.65; C10 -2.89 -4.11 2.59; H11 -3.85 -4.62 2.75; C12 -2.23 2.75 2.37; H13 -1.35 3.37 2.56; C14 -2.15 1.27 2.35; H15 -1.57 0.87 3.28; C16 -3.59 0.87 2.36; H17 -3.91 -0.14 2.63; C18 -4.40 2.01 2.56; H19 -5.48 2.00 2.78; C20 -3.58 3.16 2.57; H21 -3.91 4.18 2.77; Cl22 0.52 0.03 5.06; H23 1.59 -0.64 4.70; Cl24 2.11 -1.51 2.59; N25 1.14 1.67 2.19; H26 1.58 2.12 3.00; Hf(s) -1.77 1.12 0.01; Hf(s) 1.41 1.91 0.14; Hf(s) -0.96 -2.07 0.02; Hf(s) 2.25 -1.29 -0.05; N(s) 0.24 -0.07 0.02; Hf(s) -4.00 -2.82 -0.07; Hf(s) -2.48 4.17 -0.06; Hf(s) -4.78 0.34 -0.05"}, "notes_on_the_results": {"doubts": ["It has a ring that lies on the slab, and holds its Hf by only one carbon, so it's well on the way to splitting."]}, "run_times": ["a search for a fragment's poses with the learned potential PET-MAD (146 atoms): 2,023 s on 16 vCPUs (AMD EPYC).", "relaxations with a learned potential, and not DFT (146 atoms): 43 s on one shared H100.", "rev-vdW-DF2 relaxation of a slab, 5 runs (120 to 146 atoms): 125 to 2,468 s each on 16 vCPUs (AMD EPYC, Intel Xeon).", "a run of the DFT code that needed more memory, 2 runs (120 to 146 atoms): 345 to 553 s each on 16 vCPUs (AMD EPYC, Intel Xeon).", "rev-vdW-DF2 single point on a slab, with a search for lower electronic states, 2 runs (120 to 146 atoms): 657 to 1,102 s each on 32 vCPUs (AMD EPYC, Intel Xeon).", "r²SCAN+rVV10 single point on a slab, with a search for lower electronic states, 2 runs (120 to 146 atoms): 647 to 994 s each on 16 vCPUs (AMD EPYC, Intel Xeon).", "optB88-vdW single point on a slab, with a search for lower electronic states, 2 runs (120 to 146 atoms): 228 to 323 s each on 16 vCPUs (AMD EPYC, Intel Xeon).", "RPBE single point on a slab, with a search for lower electronic states, 2 runs (120 to 146 atoms): 226 to 418 s each on 16 vCPUs (Intel Xeon).", "rev-vdW-DF2 single point on a slab, with a search for lower electronic states (120 atoms): 122 s on 16 vCPUs (AMD EPYC).", "rev-vdW-DF2 force constants of an adsorbate by finite differences in the DFT code, 5 runs (146 atoms): 1,253 to 4,352 s each on 16 vCPUs (AMD EPYC, Intel Xeon)."]}